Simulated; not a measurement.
{"step": "Al(CH3)2I* → Al(CH3)I* + CH3*", "face": "Mo(110)", "about": "Part of a network of reactions for the thermal atomic layer deposition of Mo on itself. The slab was cut from the crystal at rev-vdW-DF2's lattice (a = 3.149 Å), and is 6.7 Å thick, with its lowest 50% of atoms held. In rev-vdW-DF2's tests of this slab with Cl, CO and an adatom, a finer k-mesh than the energies' moved an energy of adsorption by up to 0.03 eV (1.5%), a wider cell (where the site was the same) by 0.02 eV (0.8%), and more held layers by 0.02 eV (0.9%), where the percentages are of those energies' mean size. ", "method": "Plane-wave PAW DFT in our DFT code. rev-vdW-DF2 made the structures and vibrations, from starts that learned potentials proposed, and r²SCAN+rVV10, optB88-vdW and RPBE are single points on those structures. optB88-vdW is close kin to rev-vdW-DF2, so their agreement shows little, and RPBE has no dispersion, so it binds large fragments too weakly. A star marks what is adsorbed. Each fragment is alone in its cell on a clean face, where a film that grows is crowded and rough. Energies are electronic, with no zero-point energy unless they say so. The slab is Mo64, with its lowest 32 atoms held, in a cell of 1.12 nm² by 27.5 Å, with a dipole correction. Its k-mesh is 2×2 shifted for structures and 3×3 for energies, which are extrapolated from a Gaussian smearing of 0.2 eV. Each energy had a search for lower electronic states. rev-vdW-DF2's also tested for a magnet, and the other methods have spin only where it found one. Wavenumbers are with the slab held still, so by the reduced mass the stretch of a bond to one of its atoms is too low, by up to about half where that atom is much the lighter. Reactants and products are each at their lowest found, and apart, from runs that aren't among those timed here. Free molecules and solids were relaxed in rev-vdW-DF2 too, in cells and meshes of their own, and each method has one cutoff for them and the slab. Atoms count as bonded within 1.22 times the sum of their covalent radii plus 0.1 Å, and hollows of different stacking aren't told apart.", "search": "The learned potential PET-MAD began 18 scans and 40 guesses with the bonds half made, and refined the lowest. DFT tried 1 of the lowest paths, and a lower one may exist. Moves between sites and conformers are taken to be faster than the step. One calculator jumped between all these structures, which is the likely cause of any warning on its trajectory's energy.", "known_errors": ["Against 15 barriers of small molecules on Ru, Rh, Ir and NiAl, derived from measurements (three are those of functionals that match molecular beams, one of them RPBE), the mean absolute error was 0.41 eV (46% of the mean size) in rev-vdW-DF2, 0.50 (55%) in r²SCAN+rVV10, 0.35 (39%) in optB88-vdW and 0.16 (18%) in RPBE. On average rev-vdW-DF2 put the 7 from the gas 0.56 eV (77%) too low, the 5 splittings on the surface 0.29 eV (31%) too low and the 3 recombinations 0.28 eV (22%) too high. In rev-vdW-DF2, 29 differences between them of over 0.2 eV (0.87 on average) were 58% off, and 86% had the right sign. So rev-vdW-DF2 missed our pass mark (0.2 eV and 25%, with differences under 50% off and 85% right in sign). RPBE met it. Trends between faces are barely tested. No measured case had a halogen, a precursor or a large ligand, or was on Mo or a silicide.", "In all 26 whole reactions that were checked against tabulated enthalpies (of metal halides, carbonyls and RuO₄), all four methods put the way from the gaseous precursor to the film too far uphill, by a mean 1.6 to 1.9 eV a molecule (47% to 57% of the mean size). Their spread doesn't show this error, and how it's shared among the steps is unknown.", "A random 162 steps were searched again on PET-MAD alone, about three times as hard and from another seed. In rev-vdW-DF2 its top was over 0.1 eV lower (about 14% of a typical barrier) in 24, and that much higher in 11. Only 10 of the lower ones were converged saddles that lead to the products, and those were at most 0.5 eV lower.", "As a test of the program alone, VASP made r²SCAN+rVV10 single points on the same structures for 1099 steps of smaller fragments without spin. Its barriers differed from our DFT code's by a mean 0.004 eV (0.6% of their mean size), and by at most 0.03."], "outcome": "In DFT a rough band between a minimum of the reactants and one of the products showed no saddle above both, so the top is the highest minimum on it.", "top_above_the_free_molecule_eV": {"rev-vdW-DF2": -0.85, "r²SCAN+rVV10": -0.97, "optB88-vdW": -0.88, "RPBE": 0.12, "range": "1.09 eV, 155% of their mean size (0.12 eV without RPBE)", "signs": "differ, but only by RPBE's"}, "rates": {"about": "By transition-state theory, at kT/h over the highest in free energy of the top and the two sides, with no tunnelling, diffusion or count of equivalent paths. Where two fragments meet, a constant is per site, and is to be multiplied by both coverages. The adsorbate's atoms vibrate harmonically on a rigid slab, with imaginary modes and those under 50 cm⁻¹ raised to that, which understates the entropy of what is loosely bound.", "°C": [200, 300, 400], "backward": {"rev-vdW-DF2_zero_point_change_to_the_top_eV": 0.03, "rev-vdW-DF2_prefactor_over_the_top_at_300_°C_per_s": "1.7e+14", "log10_rate_constant_per_s": {"rev-vdW-DF2": [-14.1, -9.1, -5.6], "r²SCAN+rVV10": [-16.6, -11.2, -7.3], "optB88-vdW": [-12.0, -7.4, -4.1], "RPBE": [-10.1, -5.7, -2.7], "range": [6.5, 5.5, 4.6], "range_without_RPBE": [4.6, 3.8, 3.2]}}}, "in_rev-vdW-DF2": {"apart": {"Al(CH3)I*": "Al to 3 Mo; I to 3 Mo", "CH3*": "C to 3 Mo"}, "along_the_path": {"before": {"eV_against_the_top_on_the_structures_mesh": 0.0, "parting_Al1–C2_Å": 1.94, "bonded": "I to 1 Mo"}, "top": {"eV_against_the_top_on_the_structures_mesh": 0.0, "parting_Al1–C2_Å": 1.94, "bonded": "I to 1 Mo"}, "after": {"eV_against_the_top_on_the_structures_mesh": -2.89, "parting_Al1–C2_Å": 3.57, "bonded": "Al to 4 Mo; C to 3 Mo; H to 1 Mo; I to 3 Mo"}}, "at_the_top": {"bonds_to_the_slab_Å": {"I10–Mo(s)": [2.91]}, "own_bonds_Å": {"Al1–C2": 1.94, "Al1–C6": 1.95, "Al1–I10": 2.58}, "bader_charge_e": -0.02, "bader_charges_e": {"Al1": 2.15, "C2": -0.82, "C6": -0.75, "I10": -0.68}, "work_function_eV": {"clean": 4.84, "with_it": 3.67}, "d_band_centre_of_the_bonded_atoms_when_clean_eV": -0.21, "largest_move_of_a_slab_atom_Å": 0.07, "wavenumbers_cm-1": "9 28 32 44 63 69 74 128 145 166 223 271 555 601 632 697 701 714 1105 1184 1342 1379 1398 1401 2667 2751 2938 3008 3012 3024", "structure_Å": "Al1 0.00 0.00 4.14; C2 -0.70 -1.34 2.91; H3 -1.42 -0.80 2.23; H4 -1.24 -2.19 3.35; H5 0.16 -1.73 2.31; C6 -0.24 0.24 6.06; H7 -0.78 1.17 6.26; H8 0.73 0.31 6.57; H9 -0.81 -0.59 6.50; I10 1.48 1.73 2.93; Mo(s) 1.21 1.28 0.07"}}, "notes": ["Al(CH3)2I* has no energy, as it relaxed to Al(CH3)* + CH3* + I*.", "Past the top further bonds part, to give Al(CH3)* + CH3* + I*, so the path doesn't end at the equation's products, and any backward rate follows only from detailed balance.", "No barrier was sought between the gas and its adsorbed state."], "doubts": ["Some of these results are doubtful; see the notes after them."], "notes_on_the_results": {"doubts": ["Al(CH3)I* has a pose 0.29 eV lower in rev-vdW-DF2 that counts as broken, though its Al–I distance is only 3.50 Å, so its energy depends on where a bond is taken to end."]}, "run_times": ["a search for a fragment's poses with the learned potential PET-MAD (74 atoms): 481 s on 16 vCPUs (Intel Xeon).", "a search for a step's saddles with the learned potential PET-MAD (74 atoms): 920 s on 16 vCPUs (Intel Xeon).", "rev-vdW-DF2 search for a saddle and its ends in our DFT code, with the learned potential PET-MAD choosing the steps (74 atoms): 4,245 s on 16 vCPUs (Intel Xeon).", "rev-vdW-DF2 relaxation of a slab in our DFT code (64 atoms): 29 s on 16 vCPUs (AMD EPYC).", "rev-vdW-DF2 single point on a slab in our DFT code, with a search for lower electronic states, 3 runs (64 to 74 atoms): 26 to 553 s each on 16 vCPUs (AMD EPYC).", "r²SCAN+rVV10 single point on a slab in our DFT code, with a search for lower electronic states, 2 runs (64 to 74 atoms): 130 to 409 s each on 16 vCPUs (AMD EPYC, Intel Xeon).", "optB88-vdW single point on a slab in our DFT code, with a search for lower electronic states, 2 runs (64 to 74 atoms): 59 to 62 s each on 16 vCPUs (AMD EPYC).", "RPBE single point on a slab in our DFT code, with a search for lower electronic states, 2 runs (64 to 74 atoms): 35 to 77 s each on 16 vCPUs (AMD EPYC).", "rev-vdW-DF2 force constants of an adsorbate by finite differences in our DFT code, 2 runs (74 atoms): 445 to 451 s each on 16 vCPUs (AMD EPYC)."]}